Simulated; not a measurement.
{"series": "exchange with a surface group, as the crystal changes (reaction: SiH₄(g) + Cl* → H* + SiH₃Cl(g); face: (001)-2×1; cover of the other sites: Cl)", "what_changes": "the crystal", "about": "These values are gathered from the members' own records, and the series may have further members that aren't given here. A pair of members is compared in the methods that have both. The methods disagree on it if two put it in opposite orders, each by more than any stated margin, and it's otherwise too close to tell if one is within that margin. Signs are counted likewise. A percentage is null where the mean size is within the margin. Agreement between methods doesn't show that they're right.", "quantities": [{"quantity": "the barrier from the lowest earlier minimum on the surface to the saddle, in eV", "methods_and_checks": ["Plane-wave PAW DFT on slabs in the DFT code, with no zero-point terms. A learned potential proposed the structures, r²SCAN+rVV10 converged them, and any other method is a single point on those. This sort of step hasn't been checked against measurements. Where 17 of our saddles' energies from the gas were set against experiments, mostly for small molecules on silicon and metals, r²SCAN+rVV10 was off by 0.38 eV on average (70% of their mean size), and too low in 16. On the same structures the error was 0.30 eV (55%) in rev-vdW-DF2, 0.28 eV (51%) in RPBE. RPBE has no dispersion term, so can put a state that dispersion binds, as it does a large adsorbed molecule, far too high. The methods' agreement is therefore also counted without it. A value “on a cluster” is a hybrid's on the slab, corrected to the named method on a cluster that is cut from it, and so isn't independent of that hybrid's."], "members": [{"member": "Ge, at a surface Ge atom", "r²SCAN+rVV10": 1.23, "CCSD(T) on a cluster": 1.36, "HSE06-D3(BJ)": 1.2, "rev-vdW-DF2": 1.15, "RPBE": 1.56, "ωB97M-V": 1.28}, {"member": "Si, at a surface Si atom", "note": "Its own record lists a doubt.", "r²SCAN+rVV10": 1.57, "CCSD(T) on a cluster": 1.72, "HSE06-D3(BJ)": 1.53, "rev-vdW-DF2": 1.49, "RPBE": 2.05, "ωB97M-V": 1.65}], "agreement": {"margin": 0.03, "all methods but CCSD(T) on a cluster and RPBE": {"on_each_member's_sign": {"agree": 2, "disagree": 0}, "on_each_pair's_order": {"agree": 1, "disagree": 0}}, "all methods": {"on_each_member's_sign": {"agree": 2, "disagree": 0}, "on_each_pair's_order": {"agree": 1, "disagree": 0}}, "HSE06-D3(BJ) against r²SCAN+rVV10": {"on_each_member's_sign": {"agree": 2, "disagree": 0}, "on_each_pair's_order": {"agree": 1, "disagree": 0}, "mean_difference": -0.035, "mean_absolute_difference_as_percent_of_the_mean_size": 2.5, "mean_absolute_difference_in_changes_between_members_as_percent_of_their_mean_size": 2.9}, "rev-vdW-DF2 against r²SCAN+rVV10": {"on_each_member's_sign": {"agree": 2, "disagree": 0}, "on_each_pair's_order": {"agree": 1, "disagree": 0}, "mean_difference": -0.08, "mean_absolute_difference_as_percent_of_the_mean_size": 5.7, "mean_absolute_difference_in_changes_between_members_as_percent_of_their_mean_size": 0.0}, "ωB97M-V against r²SCAN+rVV10": {"on_each_member's_sign": {"agree": 2, "disagree": 0}, "on_each_pair's_order": {"agree": 1, "disagree": 0}, "mean_difference": 0.065, "mean_absolute_difference_as_percent_of_the_mean_size": 4.6, "mean_absolute_difference_in_changes_between_members_as_percent_of_their_mean_size": 8.8}, "CCSD(T) on a cluster against r²SCAN+rVV10": {"on_each_member's_sign": {"agree": 2, "disagree": 0}, "on_each_pair's_order": {"agree": 1, "disagree": 0}, "mean_difference": 0.14, "mean_absolute_difference_as_percent_of_the_mean_size": 10.0, "mean_absolute_difference_in_changes_between_members_as_percent_of_their_mean_size": 5.9}, "RPBE against r²SCAN+rVV10": {"on_each_member's_sign": {"agree": 2, "disagree": 0}, "on_each_pair's_order": {"agree": 1, "disagree": 0}, "mean_difference": 0.405, "mean_absolute_difference_as_percent_of_the_mean_size": 28.9, "mean_absolute_difference_in_changes_between_members_as_percent_of_their_mean_size": 44.1}}}, {"quantity": "the largest rise on the whole way from the reactants to the products, any desorption included, in eV", "methods_and_checks": ["Plane-wave PAW DFT on slabs in the DFT code, with no zero-point terms. A learned potential proposed the structures, r²SCAN+rVV10 converged them, and any other method is a single point on those. This sort of step hasn't been checked against measurements. Where 17 of our saddles' energies from the gas were set against experiments, mostly for small molecules on silicon and metals, r²SCAN+rVV10 was off by 0.38 eV on average (70% of their mean size), and too low in 16. On the same structures the error was 0.30 eV (55%) in rev-vdW-DF2, 0.28 eV (51%) in RPBE. RPBE has no dispersion term, so can put a state that dispersion binds, as it does a large adsorbed molecule, far too high. The methods' agreement is therefore also counted without it. A value “on a cluster” is a hybrid's on the slab, corrected to the named method on a cluster that is cut from it, and so isn't independent of that hybrid's."], "members": [{"member": "Ge, at a surface Ge atom", "r²SCAN+rVV10": 1.23, "CCSD(T) on a cluster": 1.36, "HSE06-D3(BJ)": 1.2, "rev-vdW-DF2": 1.15, "RPBE": 1.88, "ωB97M-V": 1.28}, {"member": "Si, at a surface Si atom", "note": "Its own record lists a doubt.", "r²SCAN+rVV10": 1.57, "CCSD(T) on a cluster": 1.72, "HSE06-D3(BJ)": 1.53, "rev-vdW-DF2": 1.49, "RPBE": 2.13, "ωB97M-V": 1.65}], "agreement": {"margin": 0.03, "all methods but CCSD(T) on a cluster and RPBE": {"on_each_member's_sign": {"agree": 2, "disagree": 0}, "on_each_pair's_order": {"agree": 1, "disagree": 0}}, "all methods": {"on_each_member's_sign": {"agree": 2, "disagree": 0}, "on_each_pair's_order": {"agree": 1, "disagree": 0}}, "HSE06-D3(BJ) against r²SCAN+rVV10": {"on_each_member's_sign": {"agree": 2, "disagree": 0}, "on_each_pair's_order": {"agree": 1, "disagree": 0}, "mean_difference": -0.035, "mean_absolute_difference_as_percent_of_the_mean_size": 2.5, "mean_absolute_difference_in_changes_between_members_as_percent_of_their_mean_size": 2.9}, "rev-vdW-DF2 against r²SCAN+rVV10": {"on_each_member's_sign": {"agree": 2, "disagree": 0}, "on_each_pair's_order": {"agree": 1, "disagree": 0}, "mean_difference": -0.08, "mean_absolute_difference_as_percent_of_the_mean_size": 5.7, "mean_absolute_difference_in_changes_between_members_as_percent_of_their_mean_size": 0.0}, "ωB97M-V against r²SCAN+rVV10": {"on_each_member's_sign": {"agree": 2, "disagree": 0}, "on_each_pair's_order": {"agree": 1, "disagree": 0}, "mean_difference": 0.065, "mean_absolute_difference_as_percent_of_the_mean_size": 4.6, "mean_absolute_difference_in_changes_between_members_as_percent_of_their_mean_size": 8.8}, "CCSD(T) on a cluster against r²SCAN+rVV10": {"on_each_member's_sign": {"agree": 2, "disagree": 0}, "on_each_pair's_order": {"agree": 1, "disagree": 0}, "mean_difference": 0.14, "mean_absolute_difference_as_percent_of_the_mean_size": 10.0, "mean_absolute_difference_in_changes_between_members_as_percent_of_their_mean_size": 5.9}, "RPBE against r²SCAN+rVV10": {"on_each_member's_sign": {"agree": 2, "disagree": 0}, "on_each_pair's_order": {"agree": 1, "disagree": 0}, "mean_difference": 0.605, "mean_absolute_difference_as_percent_of_the_mean_size": 43.2, "mean_absolute_difference_in_changes_between_members_as_percent_of_their_mean_size": 26.5}}}, {"quantity": "the saddle's energy from the gas, in eV", "methods_and_checks": ["Plane-wave PAW DFT on slabs in the DFT code, with no zero-point terms. A learned potential proposed the structures, r²SCAN+rVV10 converged them, and any other method is a single point on those. This sort of step hasn't been checked against measurements. Where 17 of our saddles' energies from the gas were set against experiments, mostly for small molecules on silicon and metals, r²SCAN+rVV10 was off by 0.38 eV on average (70% of their mean size), and too low in 16. On the same structures the error was 0.30 eV (55%) in rev-vdW-DF2, 0.28 eV (51%) in RPBE. RPBE has no dispersion term, so can put a state that dispersion binds, as it does a large adsorbed molecule, far too high. The methods' agreement is therefore also counted without it. A value “on a cluster” is a hybrid's on the slab, corrected to the named method on a cluster that is cut from it, and so isn't independent of that hybrid's."], "members": [{"member": "Ge, at a surface Ge atom", "r²SCAN+rVV10": 1.11, "CCSD(T) on a cluster": 1.2, "HSE06-D3(BJ)": 1.03, "rev-vdW-DF2": 1.05, "RPBE": 1.88, "ωB97M-V": 1.11}, {"member": "Si, at a surface Si atom", "note": "Its own record lists a doubt.", "r²SCAN+rVV10": 1.44, "CCSD(T) on a cluster": 1.57, "HSE06-D3(BJ)": 1.36, "rev-vdW-DF2": 1.36, "RPBE": 2.13, "ωB97M-V": 1.5}], "agreement": {"margin": 0.03, "all methods but CCSD(T) on a cluster and RPBE": {"on_each_member's_sign": {"agree": 2, "disagree": 0}, "on_each_pair's_order": {"agree": 1, "disagree": 0}}, "all methods": {"on_each_member's_sign": {"agree": 2, "disagree": 0}, "on_each_pair's_order": {"agree": 1, "disagree": 0}}, "HSE06-D3(BJ) against r²SCAN+rVV10": {"on_each_member's_sign": {"agree": 2, "disagree": 0}, "on_each_pair's_order": {"agree": 1, "disagree": 0}, "mean_difference": -0.08, "mean_absolute_difference_as_percent_of_the_mean_size": 6.3, "mean_absolute_difference_in_changes_between_members_as_percent_of_their_mean_size": 0.0}, "rev-vdW-DF2 against r²SCAN+rVV10": {"on_each_member's_sign": {"agree": 2, "disagree": 0}, "on_each_pair's_order": {"agree": 1, "disagree": 0}, "mean_difference": -0.07, "mean_absolute_difference_as_percent_of_the_mean_size": 5.5, "mean_absolute_difference_in_changes_between_members_as_percent_of_their_mean_size": 6.1}, "ωB97M-V against r²SCAN+rVV10": {"on_each_member's_sign": {"agree": 2, "disagree": 0}, "on_each_pair's_order": {"agree": 1, "disagree": 0}, "mean_difference": 0.03, "mean_absolute_difference_as_percent_of_the_mean_size": 2.4, "mean_absolute_difference_in_changes_between_members_as_percent_of_their_mean_size": 18.2}, "CCSD(T) on a cluster against r²SCAN+rVV10": {"on_each_member's_sign": {"agree": 2, "disagree": 0}, "on_each_pair's_order": {"agree": 1, "disagree": 0}, "mean_difference": 0.11, "mean_absolute_difference_as_percent_of_the_mean_size": 8.6, "mean_absolute_difference_in_changes_between_members_as_percent_of_their_mean_size": 12.1}, "RPBE against r²SCAN+rVV10": {"on_each_member's_sign": {"agree": 2, "disagree": 0}, "on_each_pair's_order": {"agree": 1, "disagree": 0}, "mean_difference": 0.73, "mean_absolute_difference_as_percent_of_the_mean_size": 57.3, "mean_absolute_difference_in_changes_between_members_as_percent_of_their_mean_size": 24.2}}}, {"quantity": "the adsorption energy, in eV", "methods_and_checks": ["Plane-wave PAW DFT on slabs in the DFT code, with no zero-point terms. A learned potential proposed the structures, r²SCAN+rVV10 converged them, and any other method is a single point on those. This sort of step hasn't been checked against measurements. Where 17 of our saddles' energies from the gas were set against experiments, mostly for small molecules on silicon and metals, r²SCAN+rVV10 was off by 0.38 eV on average (70% of their mean size), and too low in 16. On the same structures the error was 0.30 eV (55%) in rev-vdW-DF2, 0.28 eV (51%) in RPBE. RPBE has no dispersion term, so can put a state that dispersion binds, as it does a large adsorbed molecule, far too high. The methods' agreement is therefore also counted without it. A value “on a cluster” is a hybrid's on the slab, corrected to the named method on a cluster that is cut from it, and so isn't independent of that hybrid's."], "members": [{"member": "Ge, at a surface Ge atom", "r²SCAN+rVV10": -0.12, "CCSD(T) on a cluster": -0.16, "HSE06-D3(BJ)": -0.17, "rev-vdW-DF2": -0.1, "RPBE": 0.32, "ωB97M-V": -0.17}, {"member": "Si, at a surface Si atom", "note": "Its own record lists a doubt.", "r²SCAN+rVV10": -0.13, "CCSD(T) on a cluster": -0.15, "HSE06-D3(BJ)": -0.18, "rev-vdW-DF2": -0.13, "RPBE": 0.08, "ωB97M-V": -0.16}], "agreement": {"margin": 0.03, "all methods but CCSD(T) on a cluster and RPBE": {"on_each_member's_sign": {"agree": 2, "disagree": 0}, "on_each_pair's_order": {"agree": 0, "disagree": 0, "too_close_to_tell": 1}}, "all methods": {"on_each_member's_sign": {"agree": 0, "disagree": 2}, "on_each_pair's_order": {"agree": 0, "disagree": 0, "too_close_to_tell": 1}}, "HSE06-D3(BJ) against r²SCAN+rVV10": {"on_each_member's_sign": {"agree": 2, "disagree": 0}, "on_each_pair's_order": {"agree": 0, "disagree": 0, "too_close_to_tell": 1}, "mean_difference": -0.05, "mean_absolute_difference_as_percent_of_the_mean_size": 40.0, "mean_absolute_difference_in_changes_between_members_as_percent_of_their_mean_size": null}, "rev-vdW-DF2 against r²SCAN+rVV10": {"on_each_member's_sign": {"agree": 2, "disagree": 0}, "on_each_pair's_order": {"agree": 0, "disagree": 0, "too_close_to_tell": 1}, "mean_difference": 0.01, "mean_absolute_difference_as_percent_of_the_mean_size": 8.0, "mean_absolute_difference_in_changes_between_members_as_percent_of_their_mean_size": null}, "ωB97M-V against r²SCAN+rVV10": {"on_each_member's_sign": {"agree": 2, "disagree": 0}, "on_each_pair's_order": {"agree": 0, "disagree": 0, "too_close_to_tell": 1}, "mean_difference": -0.04, "mean_absolute_difference_as_percent_of_the_mean_size": 32.0, "mean_absolute_difference_in_changes_between_members_as_percent_of_their_mean_size": null}, "CCSD(T) on a cluster against r²SCAN+rVV10": {"on_each_member's_sign": {"agree": 2, "disagree": 0}, "on_each_pair's_order": {"agree": 0, "disagree": 0, "too_close_to_tell": 1}, "mean_difference": -0.03, "mean_absolute_difference_as_percent_of_the_mean_size": 24.0, "mean_absolute_difference_in_changes_between_members_as_percent_of_their_mean_size": null}, "RPBE against r²SCAN+rVV10": {"on_each_member's_sign": {"agree": 0, "disagree": 2}, "on_each_pair's_order": {"agree": 0, "disagree": 0, "too_close_to_tell": 1}, "mean_difference": 0.325, "mean_absolute_difference_as_percent_of_the_mean_size": 260.0, "mean_absolute_difference_in_changes_between_members_as_percent_of_their_mean_size": null}}}, {"quantity": "the reaction energy, in eV", "methods_and_checks": ["Plane-wave PAW DFT on slabs in the DFT code, with no zero-point terms. A learned potential proposed the structures, r²SCAN+rVV10 converged them, and any other method is a single point on those. This sort of step hasn't been checked against measurements. Where 17 of our saddles' energies from the gas were set against experiments, mostly for small molecules on silicon and metals, r²SCAN+rVV10 was off by 0.38 eV on average (70% of their mean size), and too low in 16. On the same structures the error was 0.30 eV (55%) in rev-vdW-DF2, 0.28 eV (51%) in RPBE. RPBE has no dispersion term, so can put a state that dispersion binds, as it does a large adsorbed molecule, far too high. The methods' agreement is therefore also counted without it. A value “on a cluster” is a hybrid's on the slab, corrected to the named method on a cluster that is cut from it, and so isn't independent of that hybrid's."], "members": [{"member": "Ge, at a surface Ge atom", "r²SCAN+rVV10": -0.24, "CCSD(T) on a cluster": -0.31, "HSE06-D3(BJ)": -0.2, "rev-vdW-DF2": -0.17, "RPBE": -0.33, "ωB97M-V": -0.29}, {"member": "Si, at a surface Si atom", "note": "Its own record lists a doubt.", "r²SCAN+rVV10": -0.01, "CCSD(T) on a cluster": -0.03, "HSE06-D3(BJ)": 0.03, "rev-vdW-DF2": 0.01, "RPBE": -0.19, "ωB97M-V": -0.02}], "agreement": {"margin": 0.03, "all methods but CCSD(T) on a cluster and RPBE": {"on_each_member's_sign": {"agree": 1, "disagree": 0, "too_close_to_tell": 1}, "on_each_pair's_order": {"agree": 1, "disagree": 0}}, "all methods": {"on_each_member's_sign": {"agree": 1, "disagree": 0, "too_close_to_tell": 1}, "on_each_pair's_order": {"agree": 1, "disagree": 0}}, "HSE06-D3(BJ) against r²SCAN+rVV10": {"on_each_member's_sign": {"agree": 1, "disagree": 0, "too_close_to_tell": 1}, "on_each_pair's_order": {"agree": 1, "disagree": 0}, "mean_difference": 0.04, "mean_absolute_difference_as_percent_of_the_mean_size": 32.0, "mean_absolute_difference_in_changes_between_members_as_percent_of_their_mean_size": 0.0}, "rev-vdW-DF2 against r²SCAN+rVV10": {"on_each_member's_sign": {"agree": 1, "disagree": 0, "too_close_to_tell": 1}, "on_each_pair's_order": {"agree": 1, "disagree": 0}, "mean_difference": 0.045, "mean_absolute_difference_as_percent_of_the_mean_size": 36.0, "mean_absolute_difference_in_changes_between_members_as_percent_of_their_mean_size": 21.7}, "ωB97M-V against r²SCAN+rVV10": {"on_each_member's_sign": {"agree": 1, "disagree": 0, "too_close_to_tell": 1}, "on_each_pair's_order": {"agree": 1, "disagree": 0}, "mean_difference": -0.03, "mean_absolute_difference_as_percent_of_the_mean_size": 24.0, "mean_absolute_difference_in_changes_between_members_as_percent_of_their_mean_size": 17.4}, "CCSD(T) on a cluster against r²SCAN+rVV10": {"on_each_member's_sign": {"agree": 1, "disagree": 0, "too_close_to_tell": 1}, "on_each_pair's_order": {"agree": 1, "disagree": 0}, "mean_difference": -0.045, "mean_absolute_difference_as_percent_of_the_mean_size": 36.0, "mean_absolute_difference_in_changes_between_members_as_percent_of_their_mean_size": 21.7}, "RPBE against r²SCAN+rVV10": {"on_each_member's_sign": {"agree": 1, "disagree": 0, "too_close_to_tell": 1}, "on_each_pair's_order": {"agree": 1, "disagree": 0}, "mean_difference": -0.135, "mean_absolute_difference_as_percent_of_the_mean_size": 108.0, "mean_absolute_difference_in_changes_between_members_as_percent_of_their_mean_size": 39.1}}}]}